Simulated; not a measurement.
{"formula": "SnTa2O6", "space_group": "C2/c", "property": "large polarons", "method": {"name": "r²SCAN, by Fröhlich's model and Feynman's solution of it, from the band masses, the Born charges and the vibrations at Γ", "program": "dft", "known_error": "In our tests on six simple semiconductors and halides, the electrons' coupling lay within 20% of the value that follows from measurements in five (listed by Devreese, arXiv:cond-mat/0004497) and was half of it in CuCl (whose measured phonon we took from memory), and holes, edges of d or f bands and compounds of Pb, Bi or Po weren't tested."}, "notes": ["Spin–orbit coupling is left out. Where an edge is made of the levels of Sn or Ta, other than s levels, it can change that carrier's mass severalfold, and the other values change with the mass.", "Masses are in electron masses, at the polar phonons' energy from each band edge, and α is the Fröhlich coupling. The model leaves out short-range forces, which can trap a carrier whatever its α.", "Here k is in the reciprocal vectors of the cell that is given.", "The remaining notes are on the crystal's structure and ground state.", "The gap in r²SCAN is typically 20 to 30% too narrow, by our tests."], "values": {"electron_frohlich_coupling": null, "electron_polaron_binding_meV": null, "electron_polaron_mass_m_e": null, "hole_frohlich_coupling": 2.93, "hole_polaron_binding_meV": 213, "hole_polaron_mass_m_e": 2.9, "mean_longitudinal_polar_phonon_meV": 69}, "structure": {"cell": {"a": 17.264, "b": 4.87, "c": 5.556, "beta": 91.38}, "sites": [["Sn", "4e", 0, 0.2289, 0.25], ["Ta", "8f", 0.1699, 0.2434, 0.6635], ["O", "8f", 0.073, 0.08, 0.5945], ["O", "8f", 0.1442, 0.4594, 0.9279], ["O", "8f", 0.2188, 0.062, 0.3515]], "relaxed_in": "r²SCAN", "starting_structure": "a calculated one from the Materials Project"}, "ground_state": {"method": "r²SCAN", "program": "dft", "energy_above_hull_meV_per_atom": 0, "magnetic_order": "none"}, "notes_on_the_results": {"notes": ["ε∞ is 5.58 and ε₀ is 59.4, and 1/ε∞ − 1/ε₀, as a mean over directions, is 0.158. The longitudinal polar modes that screen most lie between 36 and 102 meV.", "Electrons, at a point near k = (0.89, 0.22, −0.08): the conductivity mass is 2.3, and α uses ⟨√m⟩² = 3.3. Summed over the polar modes, α is 4.20, and with a mean phonon of 68 meV the length √(ħ/2mω) is 4.1 Å. The polaron is bound by 305 meV, and its mass is 8.4. With the band's anisotropy, the coupling adds to the polaron's mass, to first order, as α = 5.34 would in a round band. By direction and band, the masses run from about 1.1 to 11 or more, so one mass stands for them only roughly. So heavy a carrier, with so short a length, may really be a small polaron, which this model doesn't describe. The band is no ellipsoid, and by a rough estimate its warping could change the polaron's mass by a tenth to a fifth. None of these numbers for the electrons counts as a value, since in r²SCAN another valley at a point near k = (0.01, 0.13, 0), or a flat stretch of the band, lies within 0.05 eV of their edge, and the model leaves that out.", "Holes, at the zone-boundary point k = (1, 0, 0): the conductivity mass is 1.2, and α uses ⟨√m⟩² = 1.7. Summed over the polar modes, α is 2.93, and with a mean phonon of 70 meV the length √(ħ/2mω) is 5.7 Å. That is only a few atomic spacings, so the model's values are rough, and the carrier may well trap itself and hop. The polaron is bound by 213 meV, and its mass is 2.9. With the band's anisotropy, the coupling adds to the polaron's mass, to first order, as α = 4.08 would in a round band. By direction and band, the masses run from about 0.51 to 6.1 or more, so one mass stands for them only roughly.", "Each band within 0.12 eV of an edge is calculated out to 0.4 Å⁻¹ from it, and interpolated smoothly between the calculated directions. The conductivity mass is from the carriers' mean squared speed in those bands, by Boltzmann's weights. Their kT is set to two fifths of the phonons' energy, so that a parabolic band's current would be carried at that energy.", "For the coupling and the range of masses, a band is taken as a parabola in each direction, which understates α and the polaron's mass where it flattens further out. Where it doesn't reach the phonons' energy, the parabola is fitted where it comes nearest to that, and is rough. In the coupling, a split-off band counts by its Boltzmann factor at 300 K, or is left out if it's over 0.04 eV away and flat in some direction. A polaron's mass is the conductivity mass times the factor that Feynman's whole solution gives for the ellipsoid that best fits its band.", "The remaining notes are on the crystal's structure and ground state.", "The crystal's relaxation began in space group Cc with 18 atoms in the primitive cell, and ended within 0.03 Å of the higher symmetry of space group C2/c."]}, "run_times": {"this_property": ["r²SCAN DFPT Γ-point phonons, permittivity and Born charges with their ground state (18 atoms, 72 k-points, 576-point k-mesh for the field's response in a reduced basis): 39 min on 16 vCPUs (Intel Xeon).", "r²SCAN single point with band energies, 2 runs (18 atoms, 36 k-points): 9 s (bands at 105 k-points) and 73 s (bands at 393 k-points) on 16 vCPUs (Intel Xeon).", "r²SCAN single point with band energies, 5 runs (18 atoms, 36 k-points): from 6 s (bands at 1 k-point) to 28 s (bands at 15 k-points) on 4 vCPUs (Intel Xeon), summing to 79 s.", "Together these used 11 vCPU-hours."]}}